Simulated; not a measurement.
{"material": "amorphous Si₉₂B₈ oxynitride with 59% N", "nominal_atomic_percent": {"B": 3.18, "N": 35.53, "O": 24.69, "Si": 36.6}, "how_its_cells_were_made": "The learned potential PET-MAD-S 1.6 cooled 6 melts of about 99 atoms (starting temperature 4000 to 4300 K) at 110 to 120 K/ps, with its pressure corrected to DFT's, to 45% of their starting temperature, and then to 300 K in a few ps. VASP, in r²SCAN+rVV10 without spin, then relaxed each glass's atoms and volume at 0 K. Springs kept the hot anions from pairing. So fast a quench leaves more disorder than a real glass has, and the composition may really crystallise or unmix.", "cell": "Number 5 of 6. One cell's values scatter about the glass's.", "atoms_in_the_cell": {"B": 3, "N": 35, "O": 24, "Si": 36}, "structure": {"method": "A learned potential's quench, last relaxed in r²SCAN+rVV10 by our DFT code.", "cubic_cell_side_angstrom": 10.501, "positions_angstrom": {"B": [[5.51, 4.25, 7.32], [6.81, 6.16, 10.41], [7.03, 1.11, 5.38]], "N": [[9.29, 1.12, 0.03], [8.19, 3.88, 8.64], [6.46, 0.03, 6.22], [2.87, 8.68, 4.9], [5.63, 2.87, 7.69], [4.05, 8.5, 9.67], [2.72, 1.97, 6.71], [5.43, 7.86, 7.24], [6.29, 2.3, 4.95], [9.12, 6.15, 7.37], [4.14, 6.26, 5.34], [6.71, 1.91, 10.02], [8.21, 6.04, 10.23], [1.3, 1.64, 0.98], [7.34, 1.04, 2.07], [4.41, 5.0, 7.8], [5.88, 8.16, 4.68], [0.12, 9.34, 0.75], [8.53, 3.76, 5.73], [8.45, 1.06, 4.87], [0.64, 2.13, 8.73], [2.67, 5.71, 9.85], [8.54, 3.54, 1.12], [1.9, 2.3, 3.78], [10.44, 5.18, 9.84], [2.74, 9.14, 1.62], [7.15, 4.65, 3.4], [4.87, 0.22, 0.55], [6.65, 9.71, 8.99], [1.39, 4.26, 1.65], [8.32, 1.26, 7.9], [1.14, 6.74, 1.55], [3.19, 2.85, 9.25], [8.08, 8.77, 6.78], [6.52, 4.89, 6.46]], "O": [[0.2, 8.23, 6.03], [0.23, 2.5, 6.06], [6.19, 5.33, 0.83], [4.16, 3.71, 4.54], [4.87, 1.96, 2.61], [5.55, 9.77, 2.82], [6.13, 7.0, 9.62], [2.02, 5.45, 3.96], [9.92, 0.56, 2.65], [2.46, 0.19, 9.77], [1.22, 0.1, 5.25], [3.93, 0.93, 4.77], [8.04, 9.28, 3.41], [4.66, 0.67, 8.44], [1.47, 8.04, 9.44], [10.38, 10.18, 8.56], [9.81, 5.42, 3.02], [0.66, 8.58, 3.42], [4.54, 5.63, 2.85], [9.54, 2.99, 3.51], [1.72, 4.34, 7.57], [6.64, 7.24, 2.37], [9.7, 7.96, 8.78], [2.95, 7.1, 7.63]], "Si": [[2.35, 1.29, 5.07], [2.97, 4.5, 8.67], [9.75, 1.16, 8.88], [8.18, 4.74, 7.08], [1.57, 2.69, 2.27], [8.75, 4.2, 2.75], [10.47, 0.5, 1.13], [6.96, 3.92, 5.03], [3.45, 9.73, 0.28], [5.73, 0.52, 9.66], [8.87, 4.44, 10.22], [5.58, 8.33, 8.91], [1.27, 8.45, 1.87], [1.31, 5.47, 0.36], [8.44, 0.37, 3.28], [1.3, 2.78, 7.27], [2.88, 7.34, 9.22], [4.05, 2.05, 7.88], [0.25, 9.02, 9.61], [5.62, 0.65, 2.0], [4.74, 2.21, 4.22], [7.15, 2.51, 8.48], [3.63, 5.19, 4.16], [9.43, 2.49, 5.09], [1.95, 1.75, 9.85], [9.44, 7.81, 6.94], [6.43, 8.77, 6.14], [7.56, 10.26, 7.57], [0.94, 5.54, 2.75], [4.19, 7.87, 4.78], [6.58, 8.61, 3.22], [9.43, 6.36, 9.08], [4.33, 6.51, 6.98], [7.94, 1.91, 0.73], [1.25, 9.0, 4.89], [6.11, 5.68, 2.41]]}}, "density": {"method": "The volume that VASP's r²SCAN+rVV10 gave after the learned potential's quench.", "known_error": "It was 4% from the measured density (root mean square) in 45 oxide glasses and dense films.", "g_per_cm3": 2.75}, "thermal_conductivity": {"method": "Calculated by the harmonic theory of Allen and Feldman, in r²SCAN+rVV10 without spin, by our plane-wave PAW DFT code. That relaxed the cell's atoms again at its volume, to 0.003 eV/Å, and found its force constants by perturbation theory, at 500 eV and Γ. They were interpolated to 4×4×4 wavevectors, with the long-ranged forces of the Born charges. A mode's diffusivity sums its couplings to the others by the heat flux, and we gave that sum's delta function a Gaussian's standard deviation of 1.8 meV, which is four spacings of the lower half of the modes. The modes have Bose–Einstein statistics, and the structure is frozen at every temperature. Anharmonicity, the long free paths of sound waves, any electrons' heat and a film's interfaces are left out.", "known_error": "It usually reads low, and it failed its check on films. For about 55 bulk oxide glasses at room temperature, it gave a median 0.8 of the measured value, and 0.65 to 1.1 for eight in ten. About a quarter of those were measured as diffusivities, which we multiplied by our own heat capacities. For 19 oxide and nitride films the median was 0.8 too, but that range was 0.5 to 1.6, and it predicted the changes between one laboratory's films no better than assuming none. In–Zn and In–Ga–Zn oxides read 0.45 to 0.75, and no oxide of Hf or Zr could be checked. Other temperatures are nearly unchecked, and the cold values can be much lower still, as Si₃N₄'s was at 100 K.", "cautions": ["Some of these results are doubtful; see the notes after them."], "at_300_k_w_per_m_k": 1.23, "along_x_y_and_z_at_300_k_w_per_m_k": [1.2, 1.28, 1.2], "by_temperature_w_per_m_k": {"100 K": 0.473, "150 K": 0.747, "200 K": 0.954, "250 K": 1.11, "300 K": 1.23, "400 K": 1.39, "500 K": 1.48, "600 K": 1.55}, "notes_on_the_results": {"cautions": ["In this cell, halving or doubling the Gaussian changes the value at 100 K by 11%."]}}, "dielectric_response": {"method": "Perturbation theory in r²SCAN+rVV10 by our DFT code, on a shifted 2×2×2 mesh, with the ions' part from the harmonic modes at Γ. One soft mode can dominate that part in a cell.", "known_error": "These weren't themselves checked against measurements. In 356 oxide cells both constants were a median 2% above those of a method in VASP, whose static constant erred by about 25% against measured oxides. That one was 1.6 to 1.8 times too high for five of nine films with much La or Zr, and only 0.4 to 0.6 of the four highest measured constants, those of Nb₂O₅, SrTa₂O₆, LaLuO₃ and a bismuth borate.", "electronic_dielectric_constant": 3.29, "static_dielectric_constant": 6.43, "mean_born_charges_e": {"B": 2.17, "N": -2.24, "O": -1.9, "Si": 3.26}}, "run_times": ["r²SCAN+rVV10 relaxation, perturbation theory with a field and Allen–Feldman sums in our DFT code (98 atoms): 316 s on 16 vCPUs (AMD EPYC)."]}